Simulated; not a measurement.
{"formula": "HfZrAuN", "space_group": "Cmcm", "property": "orbital make-up of the electronic states", "method": {"name": "r²SCAN, with Löwdin's projections of the states", "program": "our DFT code", "known_error": "In our tests on 61 crystals, our DFT code and VASP agreed within 0.05 eV on a centre and 1 point on a share nine times in ten, but another choice of orbitals often changes a share by 10 to 60% of itself, and typically moves a centre by 0.1 eV, or by 0.3 for an early metal's d and 0.7 for a metal's p."}, "notes": ["Our DFT code projects the states on free atoms' orbitals, made orthogonal by Löwdin's method, and our own script averages over energy, so counts and shares are approximate.", "A shell's centre is the mean energy of the middle 80% of its filled states, over all its element's atoms, and its marks are the means around their 10% and 90% points. Its count includes its share of the bonds, so a formally empty shell has one too.", "What a shell has below the lowest energy that is counted, as in the 2s bands of N, O and F, is left out, so its count can be short.", "Energies are from the Fermi level, and states are counted down to −12 eV. A shell may have gaps between its marks, so its centre is a mean and needn't be a level. Weight in a distant band can pull a mark far out, and the centre too.", "Densities of states are of both spins, and are converged to about 5%, except beside narrow peaks and in dips. Those at the Fermi level are averaged over about 0.1 eV, so beside a steep edge they take in its tail.", "The rest of the states lies in shells that aren't named, such as most elements' outer s, or in no orbital, as between the atoms. Most metals' empty p shells aren't projected on, so their neighbours' counts and shares take in part of that weight.", "These states are calculated without spin–orbit coupling, which would split Au 5d and Hf 5d."], "structure": {"cell": {"a": 3.247, "b": 17.19, "c": 4.515}, "sites": [["Hf", "4c", 0, 0.2115, 0.25], ["Zr", "4c", 0, 0.3927, 0.25], ["Au", "4c", 0, 0.0466, 0.25], ["N", "4c", 0, 0.7998, 0.25]], "relaxed_in": "r²SCAN", "starting_structure": "a calculated one from the Open Quantum Materials Database"}, "values": {"filled_shells": {"Hf 5d": {"electrons_per_atom": 2.7, "centre_eV": -3.25, "lower_mark_eV": -6.6, "upper_mark_eV": -0.6}, "Zr 4d": {"electrons_per_atom": 2.9, "centre_eV": -2.72, "lower_mark_eV": -6.3, "upper_mark_eV": -0.4}, "Au 5d": {"electrons_per_atom": 9.5, "centre_eV": -5.04, "lower_mark_eV": -6.3, "upper_mark_eV": -3.6}, "N 2p": {"electrons_per_atom": 4.1, "centre_eV": -5.44, "lower_mark_eV": -6.9, "upper_mark_eV": -4.0}}, "states_at_the_fermi_level_per_eV_per_atom": 0.28, "mean_states_per_eV_per_atom_in_ranges_from_the_fermi_level": {"−1.5 to 0 eV": 0.56, "−0.3 to 0 eV": 0.33, "0 to 0.3 eV": 0.29, "0 to 1.5 eV": 0.44}, "shares_at_the_fermi_level_percent": {"Zr 4d": 46, "Hf 5d": 26, "N 2p": 5, "Au 5d": 4, "the rest": 19}, "states_at_the_fermi_level_per_eV_per_atom_of_its_element": {"Hf 5d": 0.3, "Zr 4d": 0.52, "Au 5d": 0.049, "N 2p": 0.055}}, "ground_state": {"method": "r²SCAN", "program": "our DFT code", "energy_above_hull_meV_per_atom": 0, "magnetic_order": "none"}, "notes_on_the_results": {"notes": ["Within 1.5 eV of the Fermi level the density of states, per eV and atom and averaged over about 0.1 eV, is highest (0.77) at −1.20 eV. It stays above half of that from −1.53 to −0.28 eV, which reaches beyond those 1.5 eV. Within 1.5 eV of the Fermi level it is lowest (0.27) at +0.05 eV."]}, "run_times": {"this_property": ["Our DFT code, r²SCAN single point with density of states (8 atoms, 968 k-points, 6,615-point k-mesh for the density of states): 45 s on 16 vCPUs (AMD EPYC)."]}}